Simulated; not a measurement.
{"film": "amorphous Ga–Zn oxide (Ga:Zn = 2:1)", "defect": "one added H", "series": "Added H atoms in amorphous Ga–Zn oxide (Ga:Zn = 2:1), from site to site", "method": "Plane-wave PAW DFT in our DFT code, at the one k-point (¼, ¼, ¼) and at the film's own fixed lattice. r²SCAN found the structures, with the middle of a smooth cutoff at 330 eV in the searches and then at 540 eV. HSE06, DD-PBE0 and HISS are single points at those structures, at 510 eV. DD-PBE0 has 1/ε∞ = 0.313 of exact exchange, by the film's calculated ε∞, and HISS is a double range-separated hybrid. An even number of electrons was relaxed without spin, and then tested for a lower magnetic state in r²SCAN, but in the hybrids only at saddles with a narrow gap. \"HSE06, relaxed\" is no single point, but has each structure converged again in HSE06. At each charge DFT relaxed starting structures about the site, and for a full shell that stayed there a learned potential proposed more. The lowest form at the site was taken, which needn't be the lowest in the cell. Where hops were searched, it then settled, step by step, into any lower minimum that it reaches with its electrons kept, either over less than 0.2 eV or, if that minimum is no hop away, by a way no higher than its lowest hop. Values are for the settled form unless they say otherwise. H was searched throughout one sphere, of radius 3.5 Å about an O, so its forms lie at different places. At +1 it's a hydroxyl. At −1 it was searched as H⁻ on metal, and separately as a hydroxyl beside two electrons that metals trap within 4.2 Å of the H, and a level takes the lower of those in each method unless it says otherwise. That second search mostly began by drawing two metals together as the O between them made way. It had no learned potential, hops or settling, so how fast its form arises is unknown, and charge 0 wasn't started from it. A formation energy has the Fermi level at the conduction edge, counts O from ½O₂ and H from ½H₂ at rest, and has Kumagai and Oba's correction for a charge's images. A level (q/q′) is the Fermi level at which those charges tie. Levels are counted from the same method's conduction edge in the perfect cell, with its atoms at rest, so a negative one is in the gap and a positive one in the band. That edge is at Γ, from a 2×2×2 mesh. Electrons that spread over more than a quarter of the atoms are the band's, and give no value. Atoms' shares and charges, lengths and harmonic wavenumbers are r²SCAN's. A free energy adds the ideal gas and three modes for each atom that comes or goes, and no other change in the film's vibrations or edges. To see whether the glass itself had relaxed, each full shell's form was undone, with any missing O put back in the best of up to 25 holes. A form one hop away wasn't, and may include such a gain. It's the end of one of the lowest few hops, and others may end lower. In, Ga and Zn count as bonded to O within 2.65, 2.35 and 2.5 Å, and to H within 2.45, 2.2 and 2.25. A bond to O is broken or made if it passes that by 0.15 Å on both sides. Coordinates are in Å from the O, the vacant site, the H or the middle of two H.", "film's_making": "The film is modelled by 8 cubic, periodic and stoichiometric cells of 168 atoms, with no surface and no hydrogen of their own. A learned potential cooled each from a melt, at 10 K/ps from 1,900 to 700 K, at no pressure. r²SCAN relaxed the cells to zero pressure, though a cube keeps a shear stress of about 1 GPa, and aged them: it put a vacancy (neutral, and +2) or a proton at each O, or a hydride beside each metal atom, relaxed, undid that and relaxed again, and kept any form that was over 0.04 eV lower with no O–O or metal–metal bond. A wider search can still find lower ones. A sputtered or ALD film isn't made so, and its structure may differ.", "known_errors": "At 34 sites r²SCAN's search was repeated with twice the effort and another seed. Of their 60 forms, 49 kept their energy within 0.05 eV. Seven came out lower, by up to 0.4 eV (about 30% of r²SCAN's gap), and four higher, by up to 0.75. Forms in five compositions were relaxed again in cells eight times as large, in r²SCAN at the lower cutoff and with no new search. Some bare vacancies then gave their electrons to the band, and fell by 0.4 to 1.5 eV (30% of r²SCAN's gap or more), so the small cell can hold forms that a film wouldn't. They were all three neutral ones whose filled level lay within 0.3 eV of the conduction edge, three of 13 from there to 0.7, and seven of nine at +1 within 0.6, but none of 13 deeper forms. With electrons kept at the defect, 39 levels moved by 0.05 eV (root mean square; 4% of that gap), and 81 formation energies by 0.06, but 20 others, in which more than five atoms move over 0.5 Å, by 0.18 (15%). At the same structures, 16 r²SCAN levels differed in VASP by 0.04 eV, and 40 formation energies by 0.07 (root mean squares; 3 and 5% of the gap). From each method's conduction edge, 29 levels lay on average 0.57 eV higher in r²SCAN than in the RPA with G₀W₀'s edge, and 0.40 higher in HSE06 (19 and 14% of G₀W₀'s gap). DD-PBE0's and HISS's differed from the RPA's by 2 and 5% of it (root mean squares), though their gaps are 17% wider. Those tests were made before the hydroxyl was searched at −1. With about twice the starts its energy stayed within 0.05 eV at 17 of 24 sites, fell at six, by up to 0.3 eV (about 25% of r²SCAN's gap), and rose at one, by 0.4. A site then also starts from the whole cell's other minima, which lowered about one in eight, by a median of 0.3 eV and up to 1.2. Others may be missed by as much. In cells eight times as large, 20 forms with two electrons trapped beside one H were relaxed again too. Five of the nine whose filled level lay over r²SCAN's conduction edge or within 0.3 eV of it gave them to the band, but none of 11 deeper ones. With their electrons kept, their levels moved by 0.05 eV (root mean square; 3% of r²SCAN's gap). With the hydroxyl, 13 r²SCAN levels differed in VASP by 0.02 eV (2% of the gap), and 11 lay on average 0.57 eV over the RPA's, HSE06's 0.36 over, DD-PBE0's 0.04 under and HISS's 0.06 over (19, 12, 1 and 2% of G₀W₀'s gap). The correction for images puts its whole charge at the H, which by a model of two point charges lowers its level by about 0.02 eV.", "lab_check": "We found no measured thermodynamic level or formation energy of this defect in an amorphous film, so those and their trends with composition are unchecked. r²SCAN and HSE06 make H a shallow donor in crystalline ZnO, In₂O₃ and β-Ga₂O₃, as H or muonium is observed to be, while DD-PBE0 and HISS put its (+1/−1) level 0.3 eV under β-Ga₂O₃'s conduction edge. In dense amorphous InGaZnO₄ each method makes the lowest H⁺ stabler than the lowest H⁻ up to the conduction edge, in all eight cells, and in HSE06 no neutral atom was stable at any of 58 sites, as measured carriers and muons imply. A hydroxyl beside two trapped electrons, which was searched after that check, is stabler than the cell's lowest H⁺ at the edge in one of them in DD-PBE0 and HISS, and in none in r²SCAN or HSE06. With no bar set, H⁻'s filled level there (at the 50 or so sites where it stood out from the valence band) was on average 27% shallower in HSE06 than a measured state that grows with H but may be OH's, and 3 to 6% deeper in HISS and DD-PBE0. Five of hydrogen's harmonic wavenumbers in crystalline ZnO and In₂O₃ were 5.3% from measured ones in r²SCAN (root mean square, with the stretches' anharmonicity taken out), which just misses our bar of 5%. HSE06's gap of amorphous InGaZnO₄ is 21% under measured ones, and DD-PBE0's and HISS's are 8 to 9% over.", "cell": {"atoms": "Ga48 Zn24 O96", "side_Å": 12.9, "film's_density_g/cm³": 5.08}, "site": "cell 7, site 140, an O that was chosen at random, apart from its cell's others", "cell's_gap_eV": {"r²SCAN": 1.65, "HSE06": 2.89, "DD-PBE0": 4.23, "HISS": 3.79, "HSE06, relaxed": 2.83}, "calculated_static_permittivity_in_the_correction": 10.4, "charges": [{"charge": "+1", "starting_structures": "61, of which 14 went to another place or bonding", "hydrogen_is": "a hydroxyl", "hydrogen": [{"nearest_O_Å": 0.979, "next_O_Å": 1.99, "between_those_O_Å": 2.89, "nearest_O's_metals": "Ga at 1.89 Å (4 O), Ga at 2.14 Å (5 O)", "Bader_charge_e": 0.6}], "from_the_chosen_site_Å": 2.74, "film's_change": {"furthest_move": "O by 1.36 Å", "move_over_0.5_Å": "3 O and 1 Zn", "bonds_broken": "1 Ga–O and 2 Zn–O", "bonds_made": "2 Ga–O and 1 Zn–O"}, "atoms_within_3.5_Å_xyz": "H 0.00 0.00 0.00; O -0.06 -0.77 0.59; O -0.27 0.88 -1.77; Ga 0.69 -2.15 -0.45; Ga -2.06 -0.83 1.35; O -2.59 -0.43 -0.37; Ga -2.06 1.01 -1.41; O 2.45 -1.58 -0.29; O -0.18 -2.08 -2.12; Ga -0.07 -0.44 -3.11; O 0.61 0.86 3.05; Zn 1.36 1.95 -2.29; Ga 0.46 -0.97 3.12; O -2.27 0.81 2.30; O -0.36 2.99 1.61; O -1.08 -1.84 2.67; O 2.96 1.24 -1.24", "H's_wavenumbers_cm⁻¹": [3502, 1114, 722], "formation_energy_eV": {"r²SCAN": -0.23, "HSE06": 0.05, "DD-PBE0": 0.6, "HISS": 0.4, "HSE06, relaxed": 0.1}, "of_which_the_images'_correction_in_r²SCAN_eV": 0.16, "a_lower_form_one_hop_away": {"hop": "the proton moves to another O", "barrier_in_r²SCAN_eV": 0.77, "formation_energy_eV": {"r²SCAN": -0.57, "HSE06": -0.35, "DD-PBE0": 0.16, "HISS": -0.07, "HSE06, relaxed": -0.29}}, "to_add_for_a_free_energy_eV": {"for its H, against 0.05 bar of H₂": {"100 °C": 0.45}}}, {"charge": "0", "searched_without": "any start from the hydroxyl beside trapped electrons, which with one electron may be a form too, and the lowest", "starting_structures": "2, of which 1 trapped their charge elsewhere in the film and 1 gave electrons to the conduction band", "no_form": "r²SCAN found none here, and the hybrids weren't tried."}, {"charge": "−1", "searched_as": "H⁻ on metal", "starting_structures": "45, of which 14 went to another place or bonding and 2 gave electrons to the conduction band", "hydrogen_is": "H on metal", "hydrogen": [{"nearest_O_Å": 2.54, "its_metals": "Ga at 1.59 Å (4 O)", "Bader_charge_e": -0.45}], "from_the_chosen_site_Å": 3.4, "film's_change": {"furthest_move": "O by 1.46 Å", "move_over_0.5_Å": "2 O and 1 Zn", "bonds_broken": "1 Zn–O", "bonds_made": "1 Ga–O and 1 Zn–O"}, "atoms_within_3.5_Å_xyz": "H 0.00 0.00 0.00; Ga 0.63 -1.45 0.13; Zn -0.96 -0.47 -2.24; O -1.93 1.01 -1.30; O 0.31 -2.11 -1.68; O 1.31 -1.49 1.90; O -0.70 -2.64 0.92; Zn -1.41 0.68 2.51; O 2.36 1.66 0.79; O 2.51 -1.59 -0.56; O -0.32 2.30 2.01; Zn -3.08 -0.23 -0.29; Zn 2.38 0.10 2.18; Ga 1.04 2.94 0.98; Ga -1.61 2.78 -0.89; O 0.18 3.27 -0.68; O -2.92 -0.28 1.63; O 0.44 0.35 -3.34", "H's_wavenumbers_cm⁻¹": [1831, 718, 577], "highest_filled_Kohn–Sham_level_with_over_8%_on_H,_where_near_or_over_the_valence_edge_eV": {"HSE06": -2.73, "DD-PBE0": -4.04, "HISS": -3.6, "HSE06, relaxed": -2.75}, "formation_energy_eV": {"r²SCAN": 0.8, "HSE06": 0.64, "DD-PBE0": 0.09, "HISS": 0.38, "HSE06, relaxed": 0.65}, "of_which_the_images'_correction_in_r²SCAN_eV": 0.12, "to_add_for_a_free_energy_eV": {"for its H, against 0.05 bar of H₂": {"100 °C": 0.31}}}, {"charge": "−1", "searched_as": "a hydroxyl beside two trapped electrons", "starting_structures": "82, of which 19 went to another place or bonding, 6 gave electrons to the conduction band and 1 trapped their charge elsewhere in the film", "hydrogen_is": "a hydroxyl", "hydrogen": [{"nearest_O_Å": 0.966, "next_O_Å": 2.19, "between_those_O_Å": 3.05, "nearest_O's_metals": "Ga at 1.88 Å (5 O), Zn at 2.09 Å (5 O)", "Bader_charge_e": 0.58}], "trapped_electrons": {"of_the_highest_filled_level": "Ga with 3 O has 26% (and gains 0.79 e), Zn with 3 O has 18% (and gains 0.33 e)", "closest_of_those_metals": "Ga–Zn at 2.44 Å, against 3.24 in the perfect film"}, "from_the_chosen_site_Å": 2.72, "film's_change": {"furthest_move": "O by 1.64 Å", "move_over_0.5_Å": "2 O and 2 Zn", "bonds_broken": "1 Ga–O and 2 Zn–O", "bonds_made": "2 Ga–O and 1 Zn–O"}, "atoms_within_3.5_Å_xyz": "H 0.00 0.00 0.00; O -0.64 -0.72 -0.01; O 1.68 0.96 1.03; Ga 0.18 -2.36 0.42; O -0.45 2.55 -0.37; Zn -1.33 -1.32 -1.89; Ga 0.45 2.34 1.29; Ga -2.31 1.89 -0.32; O -0.88 1.71 2.38; O 2.01 -2.31 -0.29; O -0.10 -0.39 -3.06; Zn 1.82 -0.54 2.48; O 0.73 -2.12 2.19; Ga 2.87 1.32 -0.32; Zn -3.29 -0.32 0.04; O -0.16 -3.03 -1.37; O 2.63 0.57 -2.03; Zn -1.97 0.08 2.84", "H's_wavenumbers_cm⁻¹": [3718, 813, 634], "trapped_electrons'_Kohn–Sham_level_eV": {"r²SCAN": -0.71, "HSE06": -1.41, "DD-PBE0": -2.56, "HISS": -1.96, "HSE06, relaxed": -1.45}, "formation_energy_eV": {"r²SCAN": 0.68, "HSE06": 0.44, "DD-PBE0": -0.07, "HISS": 0.26, "HSE06, relaxed": 0.45}, "of_which_the_images'_correction_in_r²SCAN_eV": 0.11, "to_add_for_a_free_energy_eV": {"for its H, against 0.05 bar of H₂": {"100 °C": 0.44}}, "relaxed_at_+1,_in_r²SCAN_at_the_lower_cutoff": {"over_the_form_given_at_+1_eV": 0.78, "film's_furthest_atom_from_its_first_place_Å": 1.2}}], "level_(+1/−1)_from_the_conduction_edge_eV": {"r²SCAN": 0.46, "HSE06": 0.2, "DD-PBE0": -0.33, "HISS": -0.07, "HSE06, relaxed": 0.18}, "that_level_with_each_form_at_−1_eV": {"searched as H⁻ on metal": {"r²SCAN": 0.52, "HSE06": 0.29, "DD-PBE0": -0.25, "HISS": -0.01, "HSE06, relaxed": 0.28}, "searched as a hydroxyl beside two trapped electrons": {"r²SCAN": 0.46, "HSE06": 0.2, "DD-PBE0": -0.33, "HISS": -0.07, "HSE06, relaxed": 0.18}}, "that_level_with_the_lower_forms_one_hop_away_eV": {"r²SCAN": 0.63, "HSE06": 0.4, "DD-PBE0": -0.11, "HISS": 0.17, "HSE06, relaxed": 0.37}, "stable_charge_at_the_conduction_edge,_before_any_hop": {"r²SCAN": "+1", "HSE06": "+1", "DD-PBE0": "−1", "HISS": "−1", "HSE06, relaxed": "+1"}, "those_methods_agree_on_it": false, "repeats": [{"method": "r²SCAN in VASP 6.6.1, with its usual PAW potentials (In_d, Ga_d, Zn, O and H), at 600 eV and at the same k-point and structures. Where a filled level lies within 0.5 eV of the conduction edge, the lower of a singlet and a triplet is taken. A charged cell's PBEsol start warns of BRMIX, as it begins from neutral atoms. The gases, the alignment, the gap and the edge are VASP's own, the last two from a run at Γ alone.", "cell's_gap_eV": 1.61, "formation_energy_by_charge,_with_the_first_form_at_−1_eV": {"+1": -0.27, "−1": 0.74}, "level_(+1/−1)_with_the_first_form_at_−1,_from_the_conduction_edge_eV": 0.5}], "notes": ["At charge +1, the film doesn't go back once the defect is undone, but in r²SCAN stays 0.21 eV over where it began.", "In HISS, the other charge is the stable one after that hop."], "note_on_the_runs": "A run of rough relaxations has up to four, with the time of all and the steps of the longest.", "run_times": ["rough r²SCAN relaxations of a search, in our DFT code, 55 runs (168 to 169 atoms): 120 to 3,087 s each on 4 vCPUs (AMD EPYC, Intel Xeon).", "relaxations with a learned potential, and not DFT, 2 runs (169 atoms): 4 to 5 s each on one shared H100.", "r²SCAN relaxation and single point, in our DFT code, 5 runs (168 to 169 atoms): 168 to 556 s each on 8 vCPUs (AMD EPYC, Intel Xeon).", "single points in HSE06, DD-PBE0, HISS, with the search for lower states, in our DFT code, 3 runs (169 atoms): 38 to 39 s each on one H100.", "HSE06 relaxation and single point, in our DFT code, 3 runs (169 atoms): 20 to 26 s each on one H100.", "r²SCAN force constants by finite differences, in our DFT code, 3 runs (169 atoms): 359 to 751 s each on 8 vCPUs (AMD EPYC, Intel Xeon).", "the molecule H₂ in each method, in our DFT code (2 atoms): 56 s on one H200.", "rough r²SCAN relaxations of a search, in our DFT code (168 atoms): 8 s on one H200.", "r²SCAN relaxation and single point, in our DFT code (168 atoms): 11 s on one H200.", "single points in HSE06, DD-PBE0, HISS, with the search for lower states, in our DFT code (168 atoms): 35 s on one H200.", "HSE06 relaxation and single point, in our DFT code (168 atoms): 19 s on one H200.", "single points in r²SCAN, HSE06, DD-PBE0, HISS, with the search for lower states, in our DFT code (168 atoms): 110 s on one H200.", "single points in HSE06, with the search for lower states, in our DFT code (168 atoms): 32 s on one H200."]}